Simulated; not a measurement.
{"property": "cleavage", "host": "Pt2Si", "host_structure": "ThH2-type", "plane": "(1 0 0)", "series": ["The cleavage of ThH2-type Pt2Si", "The cleavage of ThH2-type crystals on (1 0 0)"], "definition": "The work of separation is the energy to part the crystal at a cut, per unit area, and so is the sum of the two new faces' energies. The rigid one moves the two sides apart with no atom relaxed, and the traction is its slope with the opening. The cut is the one with the lowest relaxed work that was found in the plane's own cell, and the lowest work also counts any wider cell that was searched. Griffith's toughness is the stress intensity at which a sharp mode-I crack on this plane releases the lowest work, by anisotropic elasticity in plane strain. It is given as a range over the directions of the crack's front. It leaves out lattice trapping and plastic flow, so a ductile metal's real toughness is far higher. The z axis is the plane's normal, so a slab's upper face is (1 0 0).", "method": "r²SCAN in VASP 6.6.1 (a patched build), on 24 atoms that are 15.8 Å thick, in a cell of 3.94 × 5.96 Å, with about 12.5 Å of vacuum once they're apart. The learned potential PET-MAD ranked 3 cuts of the plane's own cell, and searched the lowest for other forms, in 36 relaxations from shakes and bursts of heat. It searched 3 doubled cells likewise, for reconstructions and stepped cuts, in 309 more. r²SCAN then relaxed the starts that are listed, and every value and structure here is DFT's. No atom was added or removed, and a reconstruction of a longer period would be missed. Proposed forms in which a layer peels off were left out, since in a metastable crystal they begin another phase. So were clean faces on which the search's heat or hard shakes had put an atom on another element's site, or sunk one metal below another, which takes diffusion. The slab's middle, with 6 of its atoms, was held as in the crystal. The rest was relaxed on 32 k-points, and the energy is on 80 k-points, with Methfessel–Paxton smearing of 0.2 eV and, where its faces differ, a dipole correction. A relaxation had that only if the slab has a gap and its two vacuum levels differ by over 1 eV. The closed cell has the same points in the plane, and its cut was opened by lengthening its third vector, with fewer points along that as it opens, which can move the curve's tail by up to 3% of the work. All values are from plane waves to 600 eV and the PAW datasets Pt_sv_GW and Si. Stresses were corrected for the basis's Pulay stress. Moments, parallel on each face, were tried on any d elements among the atoms that lose bonds. A magnetic state is given if it's over 4 meV lower, so where moments are just setting in, a traction can be too high by a few per cent of the peak. PBEsol, RPBE and r²SCAN+rVV10 repeated the key energies, and the traction at r²SCAN's peak, as single points on its structures, strained to their own lattices, but for r²SCAN+rVV10, which is on r²SCAN's. The other functionals had the starting moments of r²SCAN's magnetic states, and tried no others. Bader's charges are from critic2. Neighbours are listed out to 3.01 Å, or to 1.22 times the nearest one's distance if that is more, and gaps are those on the k-mesh. There is no spin–orbit coupling, zero-point motion or temperature.", "known_errors": "The main method missed its check against published measurements, most of them taken from abstracts or at second hand: Griffith's toughness was off by 64% (1.3 MPa√m) at the median of 12 measured planes of metallic crystals, and too low in 9, as plastic flow adds to the real one, and the order was right in 60% of the pairs whose measurements differ by over 30%. The plane of lowest toughness was one that is seen to cleave most readily in 36 of 47 crystals. In a sample of planes, a finer k-mesh or a thicker slab moved the work by under 1%, but by 3% where a face reconstructs deeply. Single points in a second code, our DFT code, on the same structures gave most works within 2%, and all within about 4%. With dispersion a slab still attracts its images: twice the vacuum raised such functionals' works by up to 0.013 J/m², which is 3% of a layered crystal's. A harder search of the wider cells was then added wherever a wider form competes, except in metallic elements, but such a plane may have a still lower one. The traction is that of the cut of the lowest rigid work, and on the learned potential another cut's peak is over 10% lower in 4% of planes.", "rigid_work_of_separation_J_per_m2": {"r2SCAN": 3.6, "PBEsol": 3.83, "RPBE": 2.8, "r2SCAN+rVV10": 4.22}, "relaxed_work_of_separation_J_per_m2": {"r2SCAN": 3.37, "PBEsol": 3.63, "RPBE": 2.61, "r2SCAN+rVV10": 4.0}, "agreement_on_the_lowest_work": "The methods span 1.39 J/m², or 41% of their mean size.", "peak_traction_GPa": {"r2SCAN": 29.6, "PBEsol": 30.8, "RPBE": 25.0, "r2SCAN+rVV10": 31.3}, "agreement_on_the_traction": "The methods span 6.3 GPa, or 22% of their mean size.", "opening_at_the_peak_r2SCAN_ang": 0.45, "Griffith_toughness_r2SCAN_MPa_sqrt_m": [0.82, 0.94], "stiffness_along_the_normal_r2SCAN_GPa": 321, "cut": {"bonds_broken_in_the_cell": "4 Pt–Si of 2.47 Å, 4 Pt–Pt of 2.79 Å", "outermost_atoms": "2 Pt + 1 Si on both faces", "gap_between_its_atomic_planes_ang": 1.97, "bonds_broken_per_nm2": 34.0, "rigid_work_per_broken_bond_r2SCAN_eV": 0.66}, "perfect_crystal_r2SCAN": {"space_group": "I4/mmm (139)", "conventional_cell_to_which_the_indices_refer": {"a_ang": 3.943, "c_ang": 5.959}, "atoms": [{"element": "Pt", "neighbours_ang": "4 Si at 2.471, 4 Pt at 2.788, 2 Pt at 2.979", "bader_charge_e": -0.8}, {"element": "Si", "neighbours_ang": "8 Pt at 2.471", "bader_charge_e": 1.6}]}, "rigid_opening_r2SCAN": {"columns": ["opening_ang", "energy_J_per_m2", "traction_GPa"], "rows": ["0 | 0.0 | 0.04", "0.15 | 0.144 | 17.6", "0.3 | 0.483 | 26.6", "0.45 | 0.911 | 29.6", "0.6 | 1.348 | 28.0", "0.8 | 1.864 | 23.3", "1.05 | 2.371 | 17.2", "1.4 | 2.846 | 10.7", "1.9 | 3.228 | 5.22", "2.6 | 3.46 | 1.95", "3.6 | 3.565 | 0.45", "apart | 3.596 | –"]}, "starts_on_the_coarser_mesh_r2SCAN": [{"start": "the rigid cut", "work_J_per_m2": 3.37, "ended": "as the one given"}, {"start": "a shake of the best", "work_J_per_m2": 3.37}], "relaxed_slab_r2SCAN": {"work_function_eV": 5.3, "outermost_atoms_of_either_face": [{"element": "Si", "depth_ang": 0.0, "moved_outwards_ang": 0.07, "moved_sideways_ang": 0.0, "neighbours_ang": "4 Pt at 2.404, 2 Pt at 2.548", "bader_charge_e": 1.36}, {"element": "Pt", "depth_ang": 0.12, "moved_outwards_ang": -0.05, "moved_sideways_ang": 0.12, "neighbours_ang": "2 Si at 2.404, 1 Si at 2.436, 1 Pt at 2.742, 2 Pt at 2.765", "bader_charge_e": -0.8}, {"element": "Si", "depth_ang": 1.95, "moved_outwards_ang": 0.1, "moved_sideways_ang": 0.0, "neighbours_ang": "2 Pt at 2.436, 4 Pt at 2.464, 2 Pt at 2.539", "bader_charge_e": 1.6}, {"element": "Pt", "depth_ang": 2.06, "moved_outwards_ang": -0.01, "moved_sideways_ang": 0.02, "neighbours_ang": "3 Si at 2.461, 1 Si at 2.548, 2 Pt at 2.765, 2 Pt at 2.778, 1 Pt at 2.948, 1 Pt at 3.011", "bader_charge_e": -0.76}], "structure": {"cell_ang": [[3.943, 0.0, 0.0], [0.0, 5.959, 0.0], [0.0, 0.0, 26.3]], "atoms_ang": ["Pt 1.972 4.588 6.297", "Pt 1.972 1.371 6.297", "Si 3.943 5.959 6.176", "Pt 3.943 7.464 8.231", "Pt 3.943 4.453 8.231", "Si 5.915 8.938 8.125", "Pt 5.915 10.419 10.188", "Pt 5.915 7.457 10.188", "Si 7.886 11.918 10.173", "Pt 7.886 13.407 12.165", "Pt 7.886 10.428 12.165", "Si 9.858 14.897 12.165", "Pt 9.858 16.387 14.136", "Pt 9.858 13.407 14.136", "Si 11.829 17.876 14.136", "Pt 11.829 19.357 16.112", "Pt 11.829 16.396 16.112", "Si 13.801 20.856 16.128", "Pt 13.801 22.361 18.069", "Pt 13.801 19.350 18.069", "Si 15.772 23.835 18.175", "Pt 15.772 25.444 20.004", "Pt 15.772 22.226 20.004", "Si 17.744 26.814 20.125"]}}, "run_times": ["r²SCAN relaxation of the crystal, in VASP (3 atoms): 499 s on 16 vCPUs (Intel Xeon).", "a search of cuts and their faces on the learned potential PET-MAD (24 atoms): 147 s on 16 vCPUs (AMD EPYC).", "r²SCAN relaxation of a slab, in VASP (24 atoms): 1,075 s on 32 vCPUs (AMD EPYC).", "r²SCAN trial of moments, in VASP (24 atoms): 733 s on 32 vCPUs (AMD EPYC).", "r²SCAN relaxation of a slab, from a shake, in VASP (24 atoms): 1,486 s on 32 vCPUs (AMD EPYC).", "r²SCAN single point of the closed cell, in VASP (24 atoms): 479 s on 32 vCPUs (AMD EPYC).", "r²SCAN single point of a slab, in VASP, 2 runs (24 atoms): 969 to 2,119 s each on 32 vCPUs (AMD EPYC).", "r²SCAN single point of a partly opened cut, in VASP, 10 runs (24 atoms): 399 to 1,429 s each on 32 vCPUs (AMD EPYC, Intel Xeon).", "PBEsol relaxation of the crystal, in VASP (3 atoms): 87 s on 16 vCPUs (AMD EPYC).", "PBEsol single point of the closed cell, in VASP (24 atoms): 317 s on 32 vCPUs (AMD EPYC).", "PBEsol single point of a slab, in VASP, 2 runs (24 atoms): 238 to 350 s each on 32 vCPUs (AMD EPYC, Intel Xeon).", "PBEsol single point of a partly opened cut, in VASP (24 atoms): 395 s on 32 vCPUs (AMD EPYC).", "RPBE relaxation of the crystal, in VASP (3 atoms): 82 s on 16 vCPUs (AMD EPYC).", "RPBE single point of the closed cell, in VASP (24 atoms): 280 s on 32 vCPUs (AMD EPYC).", "RPBE single point of a slab, in VASP, 2 runs (24 atoms): 254 to 260 s each on 32 vCPUs (AMD EPYC).", "RPBE single point of a partly opened cut, in VASP (24 atoms): 327 s on 32 vCPUs (AMD EPYC).", "r²SCAN+rVV10 single point of the closed cell, in VASP (24 atoms): 564 s on 32 vCPUs (AMD EPYC).", "r²SCAN+rVV10 single point of a slab, in VASP, 2 runs (24 atoms): 939 to 991 s each on 32 vCPUs (AMD EPYC, Intel Xeon).", "r²SCAN+rVV10 single point of a partly opened cut, in VASP (24 atoms): 601 s on 32 vCPUs (AMD EPYC).", "a search of faces in a wider cell on the learned potential PET-MAD, 3 runs (48 atoms): 499 to 583 s each on 16 vCPUs (AMD EPYC).", "r²SCAN phonons and stiffness of the unstrained crystal, in VASP (24 atoms): 3,265 s on 32 vCPUs (AMD EPYC)."]}